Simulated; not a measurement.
{"formula": "YFeNiP2", "space_group": "I-4m2", "property": "plasma frequency and Fermi velocity", "method": {"name": "r²SCAN", "program": "The DFT code and BoltzTraP2 26.3.1", "known_error": "In our tests on 28 metals, its plasma frequencies missed the measured ones by 13% in the median and were mostly too high, most of all in the magnets Fe and FeSn, at 1.7 and 2.6 times the measured."}, "notes": ["BoltzTraP2 interpolated the bands from 264 irreducible k-points. The sums over the Fermi surface are at 300 K, without spin–orbit coupling. The plasma frequency is Drude's, unscreened. All electrons are taken to have one mean free path λ, which isn't calculated. Correlations that make electrons heavier are left out.", "These are the figures of the magnetic order that is given, and can change much with that order.", "The remaining notes are on the crystal's structure and ground state.", "r²SCAN puts the magnetic metals Cr, Fe and Co too low in energy beside many of their compounds, so one that has been made can seem unstable, most of all where that element is among its competing phases.", "r²SCAN can give a metal moments that are too large, or that the real one lacks, and can choose the wrong order."], "caution": "The crystal's structure or ground state is in some doubt; see the notes after the results.", "values": {"plasma_frequency_eV": 4.16, "rms_fermi_velocity_1e5_m_per_s": 5.27, "resistivity_times_mean_free_path_1e-16_ohm_m2": 15.5, "lowest_plasma_frequency_eV": 3.93, "highest_plasma_frequency_eV": 4.6, "resistivity_times_mean_free_path_along_best_axis_1e-16_ohm_m2": 12.9, "resistivity_times_mean_free_path_along_worst_axis_1e-16_ohm_m2": 17.2, "spin_polarisation_of_current_percent": 33}, "structure": {"cell": {"a": 3.861, "c": 9.447}, "sites": [["Y", "2a", 0, 0, 0], ["Fe", "2c", 0, 0.5, 0.25], ["Ni", "2d", 0, 0.5, 0.75], ["P", "4e", 0, 0, 0.3724]], "relaxed_in": "r²SCAN", "starting_structure": "a calculated one from the Open Quantum Materials Database"}, "ground_state": {"method": "r²SCAN", "program": "dft", "energy_above_hull_meV_per_atom": 41, "magnetic_order": "ferromagnetic", "kind_of_order_is_decided_in_this_method": false}, "notes_on_the_results": {"notes": ["The plasma frequency is 3.93 eV in the ab plane and 4.60 along c, with a root mean square of 4.16.", "The resistivity times λ is 17.2 × 10⁻¹⁶ Ω m² in the ab plane and 12.9 along c, with a harmonic mean of 15.5.", "The mean plasma frequency is 3.39 eV for the majority spin and 2.42 eV for the minority spin, which add in squares. In these sums the two spins have 0.16 and 0.18 states per eV and atom, with root-mean-square velocities of 6.27 and 4.20 × 10⁵ m/s. With one relaxation time, the current's spin polarisation is 33%, in favour of the majority spin.", "The remaining notes are on the crystal's structure and ground state.", "The magnetic order is undecided, since the lowest states are too close to rank with confidence."]}, "run_times": {"this_property": ["r²SCAN single point with band energies (5 atoms, 1,568 k-points, bands at 108 k-points, spin-polarised): 27 s on 4 vCPUs (AMD EPYC).", "r²SCAN single point with band energies, 2 runs (5 atoms, 1,568 k-points, spin-polarised): 14 s (bands at 264 k-points) and 18 s (bands at 320 k-points) on 16 vCPUs (AMD EPYC).", "BoltzTraP2, band interpolation and Boltzmann transport, 2 runs (5 atoms, 7 bands): 6 s (108 irreducible k-points) and 7 s (264 irreducible k-points) on 4 vCPUs (AMD EPYC).", "Together these used 11 vCPU-minutes."]}}